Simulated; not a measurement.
{"formula": "Sr5(BO3)3Cl", "space_group": "C222_1", "property": "elastic stiffness", "method": {"name": "r²SCAN, from the stresses under strains of about 1% with the atoms relaxed, at 0 K", "program": "dft", "known_error": "In our tests of r²SCAN on semiconductors and insulators without moments, the bulk modulus was typically 6% from the measured one (167 crystals), and the shear modulus 4%, mostly too high (57)."}, "notes": ["The constants are the independent ones, in Voigt's notation, with x along a and y in the plane of a and b.", "The first three moduli are a polycrystal's, as Hill's means of Reuss's and Voigt's bounds, and they give the sound speeds and the Debye temperature. The hydrostatic bulk modulus is a single crystal's, in the limit of zero pressure. The minimum conductivity is Cahill's estimate of what vibrations alone would carry in the same solid fully disordered, at high temperature, and isn't the crystal's.", "An elastically stable crystal can still have unstable vibrations.", "The remaining notes are on the crystal's structure and ground state.", "The gap in r²SCAN is typically 20 to 30% too narrow, by our tests."], "values": {"bulk_modulus_GPa": 79.8, "shear_modulus_GPa": 30.3, "young_modulus_GPa": 80.7, "poisson_ratio": 0.33, "elastically_stable": true, "elastic_constants_GPa": {"C11": 171, "C12": 47.6, "C13": 59.1, "C22": 110, "C23": 55.0, "C33": 126, "C44": 28.0, "C55": 18.7, "C66": 31.1}, "density_g_per_cm3": 4.09, "hydrostatic_bulk_modulus_GPa": 78.5, "bulk_modulus_bounds_GPa": [78.5, 81.1], "shear_modulus_bounds_GPa": [28.8, 31.9], "universal_anisotropy_index": 0.57, "bulk_over_shear_modulus": 2.63, "young_moduli_along_x_y_z_GPa": [138, 82.3, 90.1], "linear_compressibilities_along_x_y_z_per_TPa": [2.81, 5.87, 4.06], "longitudinal_sound_speed_km_per_s": 5.43, "transverse_sound_speed_km_per_s": 2.72, "mean_sound_speed_km_per_s": 3.06, "debye_temperature_K": 372, "minimum_lattice_thermal_conductivity_W_per_m_K": 1.0}, "structure": {"cell": {"a": 10.015, "b": 14.205, "c": 7.429}, "sites": [["Sr", "4a", 0.2391, 0, 0], ["Sr", "4b", 0, 0.3655, 0.25], ["Sr", "4b", 0, 0.6378, 0.25], ["Sr", "8c", 0.1333, 0.1284, 0.5633], ["B", "4a", 0.6298, 0, 0], ["B", "8c", 0.1971, 0.212, 0.971], ["O", "4a", 0.4909, 0, 0], ["O", "8c", 0.1178, 0.1471, 0.8852], ["O", "8c", 0.1459, 0.2994, 0.0135], ["O", "8c", 0.1703, 0.3097, 0.5105], ["O", "8c", 0.1957, 0.4997, 0.1624], ["Cl", "4b", 0, 0.0528, 0.25]], "relaxed_in": "r²SCAN", "starting_structure": "a measured one from the Crystallography Open Database"}, "ground_state": {"method": "r²SCAN", "program": "dft", "energy_above_hull_meV_per_atom": 0, "magnetic_order": "none"}, "run_times": {"this_property": ["r²SCAN relaxation in a fixed cell for the elastic constants, 7 runs (36 atoms, 36 k-points): from 27 s (3 steps) to 49 s (5 steps) on 16 vCPUs (AMD EPYC), summing to 5.1 min."]}}